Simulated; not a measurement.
{"formula": "Ba4La2Cu2O9", "space_group": "P-4n2", "property": "refractive index and optical absorption", "method": {"name": "r²SCAN by independent particles, moved to HSE06's gap, without excitons, local fields, phonons or spin–orbit coupling", "program": "dft", "known_error": "We have no test on magnets, and in our tests on 54 other crystals with direct gaps over 1.2 eV, it missed the refractive index measured below the gap by 3% on average."}, "notes": ["The onsets share the error of HSE06's gap. In our tests on nine magnetic oxides of copper, HSE06's gap was always wider than the measured one, by 1.4 eV on average.", "The remaining notes are on the crystal's structure and ground state.", "r²SCAN can choose the wrong magnetic order, or give one to a crystal that really has none."], "caution": "Some of these results are doubtful; see the notes after them.", "values": {"refractive_index_at_long_wavelengths": 2.06, "electronic_permittivity": 4.23, "refractive_index_at_589_nm": 2.14, "refractive_index_at_589_nm_by_polarisation": {"across c": 2.01, "along c": 2.36}, "birefringence_at_long_wavelengths": 0.236, "birefringence_at_589_nm": 0.353, "abbe_number": 15, "onset_of_direct_absorption_at_1_per_μm_eV": 3.55, "onset_above_band_gap_eV": 0.0, "onset_of_direct_absorption_at_10_per_μm_eV": 3.57, "direct_absorption_at_589_nm_per_μm": 0, "efficiency_of_an_ideal_solar_cell_0.5_μm_thick_by_direct_absorption_percent": 1.1}, "structure": {"cell": {"a": 12.037, "c": 3.907}, "sites": [["Ba", "8i", 0.1116, 0.1702, 0.7578], ["La", "4f", 0.3885, 0.1115, 0.25], ["Cu", "4f", 0.1044, 0.3956, 0.25], ["O", "2a", 0, 0, 0], ["O", "4f", 0.2529, 0.2471, 0.25], ["O", "4g", 0.4037, 0.9037, 0.25], ["O", "8i", 0.0206, 0.713, 0.2508]], "relaxed_in": "r²SCAN", "starting_structure": "a guess, made by putting other elements into another crystal's structure, and relaxing or resizing it with learned potentials"}, "ground_state": {"method": "r²SCAN", "program": "dft", "energy_above_hull_meV_per_atom": 0, "magnetic_order": "antiferromagnetic"}, "notes_on_the_results": {"notes": ["Every transition is moved up by 2.24 eV, which makes the least direct gap 3.55 eV, as in HSE06. That is also its band gap.", "The transition across r²SCAN's least direct gap is weak: its Kane energy 2|p|²/m is 0.90 eV, as a mean over polarisations (0.00 across c and 2.7 along c). Several states lie at each end, and the Kane energy is summed over those at one end. The first transition at that point whose mean Kane energy is 1 eV or more lies 2.78 eV higher. But absorption is strong just above that gap, so the transition across the least direct gap doesn't describe the edge.", "Some polarisation reaches 1 per μm at 3.55 eV, and at 4.25 eV all of them do, a spread of 0.70 eV. By axis, it is first reached at 4.25 eV across c and 3.55 eV along c.", "Up to 11 eV, the mean ε₂, smoothed by 0.1 eV, has 5 peaks, of which the lowest in energy and the most prominent are 6.3 at 3.7 eV, 0.84 at 5.7 eV, 3.4 at 6.4 eV and 5.3 at 10.3 eV.", "The shift exceeds the gap that it corrects, so the strength of the absorption near the edge is uncertain. Where that absorption is strong, the index is uncertain too, even at long wavelengths. In a magnet one shift for all transitions is crude, and those within an ion's own shell, which colour many such crystals, are missing. r²SCAN misplaces the f levels of La, so the transitions from or to them are unreliable.", "The remaining notes are on the crystal's structure and ground state.", "Without a U, the gap in r²SCAN of a compound with moments on an open d shell can be several times too narrow."]}, "run_times": {"this_property": ["HSE06 single point with band energies (68 atoms, 3 k-points, bands at 4 k-points, spin-polarised): 2.5 min on 32 vCPUs (Intel Xeon).", "r²SCAN single point with independent-particle optics (68 atoms, 45 k-points, 712 bands, k·p interpolation between the k-points, spin-polarised): 8.8 min on 16 vCPUs (AMD EPYC).", "r²SCAN single point with independent-particle optics (68 atoms, 45 k-points, 1 k-point for the optics, 265 empty bands, spin-polarised): 5.1 min on 16 vCPUs (AMD EPYC).", "Together these used 5.1 vCPU-hours."]}}